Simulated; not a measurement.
{"formula": "Cs3Y(PO4)2", "space_group": "P2_1", "property": "point defect", "of": {"defect": "Cs vacancy", "site": ["Cs", "2a", 0.0099, 0, 0.2952]}, "method": {"name": "HSE06 supercell at one k-point, with the atoms held where r²SCAN left them after a search in PBEsol, and corrected for its size", "program": "VASP 6.6.1, with our DFT code for the band gap and the permittivities, and pydefect 0.10.1 for the correction", "known_error": "This sort of defect wasn't checked systematically, but donors' levels deeper than 0.1 eV were 0.3 eV from measured ones on average, and anion vacancies' 0.5 eV; it binds localised holes less deeply than our study in r²SCAN, by up to 2 eV in the widest gaps."}, "notes": ["The remaining notes are on the crystal's structure and ground state.", "The gap in r²SCAN is typically 20 to 30% too narrow, by our tests."], "caution": "Some of these results are doubtful; see the notes after them.", "structure": {"cell": {"a": 10.253, "b": 10.378, "c": 10.591, "beta": 107.64}, "sites": [["Cs", "2a", 0.0099, 0, 0.2952], ["Cs", "2a", 0.0315, 0.35, 0.1659], ["Cs", "2a", 0.2728, 0.0624, 0.0662], ["Cs", "2a", 0.2811, 0.4776, 0.5184], ["Cs", "2a", 0.332, 0.5965, 0.9572], ["Cs", "2a", 0.4768, 0.8974, 0.7207], ["Y", "2a", 0.1587, 0.1453, 0.6628], ["Y", "2a", 0.3428, 0.79, 0.3361], ["P", "2a", 0.0978, 0.6704, 0.1491], ["P", "2a", 0.1334, 0.7984, 0.5762], ["P", "2a", 0.3627, 0.1351, 0.4261], ["P", "2a", 0.3991, 0.2735, 0.8464], ["O", "2a", 0.0119, 0.2486, 0.4992], ["O", "2a", 0.0228, 0.1529, 0.7928], ["O", "2a", 0.0565, 0.616, 0.0089], ["O", "2a", 0.1149, 0.9369, 0.6248], ["O", "2a", 0.1422, 0.8146, 0.1547], ["O", "2a", 0.201, 0.7119, 0.6939], ["O", "2a", 0.2185, 0.8039, 0.4783], ["O", "2a", 0.2282, 0.6024, 0.2411], ["O", "2a", 0.2672, 0.3391, 0.7559], ["O", "2a", 0.2795, 0.1238, 0.5238], ["O", "2a", 0.2908, 0.2207, 0.3088], ["O", "2a", 0.3634, 0.1266, 0.8314], ["O", "2a", 0.3854, 0.9982, 0.3764], ["O", "2a", 0.434, 0.3152, 0.9904], ["O", "2a", 0.4785, 0.8002, 0.2072], ["O", "2a", 0.4942, 0.6908, 0.4988]], "relaxed_in": "r²SCAN", "starting_structure": "a measured one from the Crystallography Open Database"}, "values": {"host_band_gap_eV": 6.26, "stable_charges": [0, -1], "further_charges_may_be_stable": true, "transition_levels": [{"charges": "0/-1", "above_valence_band_eV": null, "below_conduction_band_eV": null}]}, "ground_state": {"method": "r²SCAN", "program": "our DFT code", "energy_above_hull_meV_per_atom": 0, "magnetic_order": "none"}, "notes_on_the_results": {"notes": ["Charges from +1 to −1 were calculated, in a supercell of 56 atoms whose images lie 10.3 Å apart. There, at one mean-value k-point, away from Γ, VASP relaxed seven defect structures with PBEsol, and then, with r²SCAN, the best at each charge that the defect held. A relaxation stops, often at its first step in the second functional, once it is predicted to gain under 4 meV more in the first or 8 meV in the second, and that gain is counted. One that runs out of steps may have up to 50 meV left. The size correction (after Kumagai and Oba) uses a static permittivity of 7.4 to 8.8 by axis. Of three sites it is on the one that is lowest at a charge of −1, by 0.03 and 0.27 eV in PBEsol. Its other charges were started only there, and on another site its levels may differ. Of the six sites that Cs has, only three were calculated.", "VASP then ran HSE06 on two of the defect's structures and on the perfect cell, with the atoms held. Those are the states that were stable in r²SCAN or might become so, and the hybrid hasn't tested any other charge. The valence-band top is the perfect cell's highest level, moved by r²SCAN's step from its k-point to the true top, and the gap of 6.3 eV is HSE06's by our DFT code.", "As the Fermi level rises through the gap, the defect's charge goes from 0 to −1. (0/−1) isn't settled: at a charge of 0, the study in r²SCAN, with self-interaction taken out, traps its hole, and the hybrid binds it less than that study does, and by under 0.6 eV if at all, on a structure from that study. It isn't known whether the defect can turn positive.", "Counting from the valence-band top, the study from r²SCAN's energies, in the same gap, has (0/−1) at 1.53 eV. That study's energy at a charge of 0 isn't plain r²SCAN's, whose self-interaction tends to spread a carrier. The trapped hole's energy is taken from its orbital, as calculated in the same structure without that carrier.", "At a charge of −1, its 10 nearest O (at first 3.00 to 3.65 Å away) move about 0.05 Å outwards, and its nearest P (at first 3.54 Å away) moves by under 0.05 Å on average.", "With self-interaction taken out, the study in r²SCAN traps a hole 1.53 eV from the valence-band top, at a charge of 0. Methods can differ by half an eV or more on such a carrier, even on one structure.", "These further numbers aren't settled. A state at a charge of 0 isn't counted, since a carrier is bound less than in r²SCAN with its self-interaction taken out. If it is counted, then by HSE06's own states, at 0 and −1, (0/−1) lies 0.53 eV above the valence-band top.", "No starting structure put a second hole into the first one's distortion, so a state with two may lie lower than any here, which would deepen its level or add one.", "HSE06 often makes so wide a gap too narrow, by a few tenths of an eV or, in the widest, by over 2 eV, so levels may lie further from one edge or both than is given, and one just inside the true gap may be missed."]}, "run_times": {"this_property": ["Our DFT code, r²SCAN single point (56 atoms, 12 k-points): 16 s on 16 vCPUs (AMD EPYC).", "Our DFT code, HSE06 single point with band energies (56 atoms, 6 k-points, bands at 1 k-point): 6.7 min on 32 vCPUs (Intel Xeon).", "Our DFT code, r²SCAN single point with band energies (56 atoms, 3×3×3 k-mesh, bands at 4 k-points): 20 s on 16 vCPUs (AMD EPYC).", "Our DFT code, r²SCAN DFPT Γ-point phonons, permittivity and Born charges with their ground state (56 atoms, 12 k-points, further k-points of its own for the field's response): 5.5 min on 16 vCPUs (AMD EPYC).", "pydefect, finite-size charge corrections, 18 runs: 2 to 5 s each on 4 vCPUs, summing to 49 s.", "Its runs, timed or not, include those on the perfect crystal, and the semilocal search for the defect's structures."]}}